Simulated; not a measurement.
{"material": "amorphous B₀.₉Ti₀.₁O₁.₅₅ on GaAs", "family": "amorphous insulators on silicon, germanium and other cubic channels", "design": {"channel": "GaAs", "host": "B", "guest": "Ti", "share": 0.1, "nitrogen": 0}, "what": "one periodic stack of amorphous B₀.₉Ti₀.₁O₁.₅₅ and GaAs(001), with two interfaces", "formula": "Ga48Ti6As40B56O108", "method": "A stack is periodic, with two abrupt interfaces on GaAs(001), and has no native oxide, interlayer, hydrogen or fixed charge. Both of the channel's faces end in Ga. The insulator has just enough extra anions to take the electrons of the faces' cut bonds. The insulator was melted and quenched between the faces by the learned potential PET-MAD, with every mass set to 25 u, under restraints that keep the channel whole, its back bonds free of anions, the anions apart and the film unpolarised. Then r²SCAN relaxed it for up to about eight steps at one k-point, with the channel's inner planes held, and lined up the two sides by the potentials at their atoms. The insulator's edges are medians over 6 cells of the glass alone, which PET-MAD quenched and r²SCAN relaxed. They are from PBE0 with 1/ε∞ of exact exchange, in one snapshot of PET-MAD's zero-point and 300 K vibrations. The channel's edges are HSE06's at r²SCAN's lattice, with the valence edge raised as spin–orbit coupling raises r²SCAN's. The code is our DFT code, but for the channel's lattice and spin–orbit shift and the glass's ε∞, which are VASP's.", "check_against_measurements": {"summary": "This method failed its check, against internal photoemission from one group on 12 channels and photoemission from seven groups on silicon. Between channels, a change in the insulator's conduction edge over the channel's valence edge was 0.68 eV off (root mean square), where 0.5 was allowed and predicting no change gives 0.70. A change of insulator was 0.69 eV off for electrons, against 0.64, and 0.87 for holes, against 0.92. Without silica, both were about twice as far off as predicting no change. Against internal photoemission, the conduction edges of insulators other than silica lay 0.5 eV too low on silicon, on average, and 0.5 eV too high on germanium. Barriers for holes were 0.7 eV too high on average, and Al₂O₃'s and HfO₂'s on silicon 0.9 to 2.3 eV too high. Nine of the alloy channels weren't compared, SiGe among them. The channel's gap, which the barrier for electrons subtracts, is unchecked, as are the density, the permittivity and the bonds.", "properties": {}}, "caveats": ["The potential feels no long-range field, and it sets where the ions near the interface end up, and so the interface's dipole. Melting eight pairs again in r²SCAN moved their mean barriers by up to 0.7 eV, and the standard errors leave that out.", "A stack has a gap if r²SCAN gives it over 0.3 eV at its one k-point. The others are averaged in, and the mean is unsound if they are the majority.", "By our own rule, a cell is partly crystallised if its cations' strongest Bragg peak is over half a perfect crystal's. Glassy ones have 0.15 to 0.4 of it, and some lie between.", "The hybrid's gaps of these glasses can miss those of real films by about 2 eV either way. Silica's is 9.9 eV against a measured 8.9 (Afanas'ev and Stesmans, 2000)."], "this_stack": {"electron_barrier_ev": 3.198, "hole_barrier_ev": 4.243, "r2scan_gap_at_one_k_point_ev": 1.612}, "mean_of_all_stacks": {"electron_barrier_ev": 2.68, "hole_barrier_ev": 4.761, "percent_with_a_gap": 90.0}, "partly_crystallised": false, "strongest_bragg_peak_of_the_cations": 0.14, "mean_atom_of_the_channel_faces": {"bonds_to_insulator_anions": 2.0, "bonds_to_insulator_cations": 0.062, "bonds_along_the_face": 0.0, "share_with_under_four_bonds": 0.0}, "largest_force_left_ev_angstrom": 0.048, "quench_ps": 14.1, "structure_from_learned_potential": {"lattice_angstrom": [[11.336, 0.0, 0.0], [0.0, 11.336, 0.0], [0.0, 0.0, 34.321]], "sites_fractional": [["Ga", 0.0293, 0.0097, 0.4079], ["Ga", 0.2363, 0.2547, 0.4143], ["Ga", 0.9988, 0.5119, 0.4078], ["Ga", 0.2273, 0.7272, 0.4027], ["Ga", 0.5178, 0.0254, 0.4085], ["Ga", 0.746, 0.2296, 0.4199], ["Ga", 0.5322, 0.5212, 0.4171], ["Ga", 0.7374, 0.7231, 0.4141], ["As", 0.1268, 0.3803, 0.3706], ["As", 0.3699, 0.1325, 0.3725], ["As", 0.1283, 0.8756, 0.3656], ["As", 0.3841, 0.6201, 0.3718], ["As", 0.6334, 0.3701, 0.3764], ["As", 0.8747, 0.1203, 0.374], ["As", 0.6276, 0.8733, 0.3738], ["As", 0.8651, 0.6221, 0.3673], ["Ga", 0.9991, 0.2498, 0.3314], ["Ga", 0.2562, 0.0048, 0.3283], ["Ga", 0.993, 0.7467, 0.3288], ["Ga", 0.2549, 0.5019, 0.3299], ["Ga", 0.5037, 0.2547, 0.3318], ["Ga", 0.7498, 0.9975, 0.331], ["Ga", 0.4998, 0.7532, 0.3311], ["Ga", 0.7465, 0.4925, 0.3297], ["As", 0.125, 0.125, 0.289], ["As", 0.375, 0.375, 0.289], ["As", 0.125, 0.625, 0.289], ["As", 0.375, 0.875, 0.289], ["As", 0.625, 0.125, 0.289], ["As", 0.875, 0.375, 0.289], ["As", 0.625, 0.625, 0.289], ["As", 0.875, 0.875, 0.289], ["Ga", 0.0, 0.0, 0.2477], ["Ga", 0.25, 0.25, 0.2477], ["Ga", 0.0, 0.5, 0.2477], ["Ga", 0.25, 0.75, 0.2477], ["Ga", 0.5, 0.0, 0.2477], ["Ga", 0.75, 0.25, 0.2477], ["Ga", 0.5, 0.5, 0.2477], ["Ga", 0.75, 0.75, 0.2477], ["As", 0.125, 0.375, 0.2064], ["As", 0.375, 0.125, 0.2064], ["As", 0.125, 0.875, 0.2064], ["As", 0.375, 0.625, 0.2064], ["As", 0.625, 0.375, 0.2064], ["As", 0.875, 0.125, 0.2064], ["As", 0.625, 0.875, 0.2064], ["As", 0.875, 0.625, 0.2064], ["Ga", 0.0, 0.25, 0.1652], ["Ga", 0.25, 0.0, 0.1652], ["Ga", 0.0, 0.75, 0.1652], ["Ga", 0.25, 0.5, 0.1652], ["Ga", 0.5, 0.25, 0.1652], ["Ga", 0.75, 0.0, 0.1652], ["Ga", 0.5, 0.75, 0.1652], ["Ga", 0.75, 0.5, 0.1652], ["As", 0.125, 0.125, 0.1239], ["As", 0.375, 0.375, 0.1239], ["As", 0.125, 0.625, 0.1239], ["As", 0.375, 0.875, 0.1239], ["As", 0.625, 0.125, 0.1239], ["As", 0.875, 0.375, 0.1239], ["As", 0.625, 0.625, 0.1239], ["As", 0.875, 0.875, 0.1239], ["Ga", 0.9966, 0.0023, 0.0836], ["Ga", 0.2493, 0.2546, 0.0815], ["Ga", 0.9991, 0.4984, 0.0825], ["Ga", 0.2534, 0.7512, 0.0837], ["Ga", 0.5018, 0.9952, 0.0825], ["Ga", 0.7511, 0.2522, 0.0822], ["Ga", 0.4977, 0.5003, 0.082], ["Ga", 0.7513, 0.7524, 0.0829], ["As", 0.1266, 0.3835, 0.0396], ["As", 0.383, 0.1271, 0.0411], ["As", 0.1301, 0.8814, 0.045], ["As", 0.3823, 0.6361, 0.041], ["As", 0.6251, 0.3771, 0.0401], ["As", 0.8764, 0.1271, 0.042], ["As", 0.6349, 0.8801, 0.0414], ["As", 0.8788, 0.6307, 0.0412], ["Ga", 0.0117, 0.2396, 0.0014], ["Ga", 0.2447, 0.0159, 0.0033], ["Ga", 0.0284, 0.7404, 0.0042], ["Ga", 0.2349, 0.5369, 0.0016], ["Ga", 0.536, 0.2174, 0.0003], ["Ga", 0.7426, 0.0198, 0.9981], ["Ga", 0.5268, 0.7475, 0.0001], ["Ga", 0.7408, 0.5192, 0.0015], ["O", 0.1396, 0.3514, 0.9078], ["O", 0.3011, 0.9658, 0.4886], ["O", 0.2127, 0.3026, 0.6882], ["B", 0.0615, 0.2603, 0.5203], ["O", 0.8294, 0.2555, 0.4644], ["O", 0.1404, 0.6497, 0.978], ["O", 0.9955, 0.0133, 0.9405], ["O", 0.4813, 0.0119, 0.6068], ["B", 0.7324, 0.2989, 0.8618], ["B", 0.1017, 0.9004, 0.5838], ["O", 0.0903, 0.6417, 0.4221], ["O", 0.9335, 0.2973, 0.9603], ["O", 0.8254, 0.9188, 0.967], ["O", 0.3814, 0.5995, 0.8037], ["O", 0.1485, 0.1576, 0.8869], ["O", 0.0137, 0.5883, 0.5517], ["O", 0.6463, 0.0599, 0.7047], ["B", 0.4459, 0.502, 0.7951], ["O", 0.0951, 0.1572, 0.502], ["B", 0.3282, 0.3517, 0.766], ["B", 0.9305, 0.3793, 0.8576], ["B", 0.1652, 0.0662, 0.6219], ["B", 0.9117, 0.7946, 0.4776], ["O", 0.811, 0.2718, 0.6084], ["O", 0.4097, 0.207, 0.6135], ["B", 0.5201, 0.222, 0.5148], ["O", 0.1219, 0.1301, 0.9817], ["B", 0.2165, 0.1202, 0.8563], ["O", 0.6787, 0.0422, 0.879], ["O", 0.4612, 0.8164, 0.958], ["B", 0.2526, 0.0168, 0.7257], ["O", 0.2647, 0.7505, 0.5264], ["B", 0.3889, 0.0885, 0.6101], ["O", 0.985, 0.7037, 0.8852], ["O", 0.6658, 0.9117, 0.6662], ["B", 0.2868, 0.3931, 0.697], ["O", 0.7788, 0.8242, 0.79], ["O", 0.2548, 0.9012, 0.715], ["O", 0.7038, 0.9597, 0.4771], ["B", 0.6219, 0.9381, 0.704], ["B", 0.4025, 0.718, 0.8063], ["O", 0.4332, 0.6274, 0.5241], ["O", 0.4278, 0.7242, 0.7193], ["O", 0.2019, 0.9652, 0.9539], ["O", 0.6691, 0.1539, 0.5774], ["O", 0.817, 0.5508, 0.5314], ["Ti", 0.1666, 0.8758, 0.4981], ["B", 0.0876, 0.2626, 0.8873], ["Ti", 0.1073, 0.7059, 0.9196], ["O", 0.4469, 0.2874, 0.9564], ["O", 0.7572, 0.0137, 0.8151], ["B", 0.2096, 0.1874, 0.6785], ["O", 0.4517, 0.824, 0.5018], ["B", 0.5047, 0.8726, 0.9263], ["O", 0.5744, 0.8729, 0.7322], ["Ti", 0.1677, 0.5912, 0.5379], ["O", 0.5081, 0.2834, 0.4821], ["O", 0.5152, 0.479, 0.9464], ["O", 0.5857, 0.6342, 0.5717], ["O", 0.1599, 0.6861, 0.829], ["O", 0.3148, 0.4461, 0.9667], ["O", 0.9822, 0.2748, 0.8688], ["B", 0.6787, 0.0888, 0.5455], ["O", 0.6284, 0.6275, 0.9763], ["O", 0.2103, 0.7173, 0.6549], ["O", 0.2254, 0.6147, 0.5947], ["Ti", 0.0144, 0.6301, 0.8396], ["O", 0.4227, 0.2994, 0.8885], ["O", 0.213, 0.7803, 0.8888], ["B", 0.1792, 0.3658, 0.5691], ["O", 0.1153, 0.7882, 0.5968], ["O", 0.1083, 0.9199, 0.5443], ["O", 0.23, 0.041, 0.7642], ["O", 0.9192, 0.6759, 0.8007], ["B", 0.4723, 0.8965, 0.6192], ["O", 0.8595, 0.7786, 0.4432], ["B", 0.5129, 0.6903, 0.5988], ["B", 0.1843, 0.7078, 0.6163], ["O", 0.6484, 0.6139, 0.8389], ["B", 0.7296, 0.0859, 0.8454], ["B", 0.2396, 0.7484, 0.8508], ["O", 0.1397, 0.1515, 0.6482], ["O", 0.0598, 0.9866, 0.4634], ["O", 0.4113, 0.875, 0.6526], ["B", 0.9128, 0.3413, 0.4701], ["B", 0.1059, 0.0372, 0.9545], ["Ti", 0.3231, 0.7895, 0.6848], ["B", 0.4422, 0.2833, 0.5845], ["O", 0.2198, 0.4429, 0.5405], ["O", 0.9237, 0.4336, 0.4457], ["O", 0.7552, 0.9987, 0.5421], ["B", 0.3823, 0.7346, 0.5178], ["O", 0.5208, 0.8115, 0.5967], ["B", 0.5959, 0.565, 0.8703], ["O", 0.4278, 0.9231, 0.9003], ["B", 0.6878, 0.034, 0.6673], ["O", 0.2723, 0.1035, 0.6987], ["O", 0.9974, 0.4702, 0.8451], ["O", 0.4618, 0.2317, 0.548], ["B", 0.5442, 0.5934, 0.5373], ["B", 0.374, 0.0267, 0.8956], ["O", 0.7199, 0.3812, 0.5566], ["B", 0.6173, 0.0469, 0.473], ["B", 0.4123, 0.3399, 0.4635], ["B", 0.6455, 0.5818, 0.7998], ["O", 0.4487, 0.4001, 0.5904], ["O", 0.7583, 0.2009, 0.8412], ["O", 0.3087, 0.0456, 0.8631], ["O", 0.8095, 0.3914, 0.8611], ["B", 0.5873, 0.574, 0.942], ["O", 0.9035, 0.4408, 0.5835], ["O", 0.2146, 0.7691, 0.4546], ["O", 0.2174, 0.3807, 0.6055], ["O", 0.4402, 0.6289, 0.6217], ["O", 0.3948, 0.115, 0.9233], ["O", 0.6217, 0.8736, 0.9167], ["O", 0.0295, 0.7595, 0.4833], ["O", 0.8622, 0.8553, 0.5083], ["B", 0.0963, 0.4613, 0.9155], ["O", 0.3152, 0.4238, 0.7344], ["O", 0.6276, 0.3056, 0.8814], ["O", 0.3336, 0.4626, 0.6687], ["O", 0.1503, 0.5871, 0.4855], ["O", 0.3924, 0.393, 0.7964], ["O", 0.3118, 0.2754, 0.4596], ["O", 0.286, 0.24, 0.7647], ["O", 0.7976, 0.4582, 0.9572], ["O", 0.3447, 0.7803, 0.8344], ["B", 0.0916, 0.1046, 0.4676], ["B", 0.6719, 0.9216, 0.8841], ["B", 0.7399, 0.1755, 0.6095], ["O", 0.7176, 0.8492, 0.856], ["B", 0.7169, 0.484, 0.5351], ["O", 0.5628, 0.5072, 0.7853], ["O", 0.1623, 0.5576, 0.907], ["B", 0.4133, 0.9274, 0.4864], ["O", 0.1065, 0.2758, 0.5568], ["Ti", 0.3379, 0.4923, 0.6177], ["B", 0.5227, 0.3619, 0.8782], ["O", 0.6133, 0.5162, 0.5171], ["O", 0.495, 0.9975, 0.4652], ["O", 0.6327, 0.1156, 0.9775], ["O", 0.7385, 0.1061, 0.6414], ["O", 0.632, 0.1171, 0.4376], ["O", 0.4266, 0.4464, 0.4475], ["O", 0.1925, 0.1588, 0.8199], ["B", 0.4211, 0.4133, 0.9568], ["B", 0.4956, 0.788, 0.7443], ["O", 0.6069, 0.1221, 0.5119], ["O", 0.9827, 0.3355, 0.5038], ["O", 0.5141, 0.4757, 0.8661], ["O", 0.4844, 0.7763, 0.7839], ["O", 0.997, 0.807, 0.9551], ["B", 0.1169, 0.6797, 0.4618], ["B", 0.4207, 0.229, 0.9207], ["B", 0.8112, 0.3638, 0.5827], ["B", 0.751, 0.8945, 0.8202], ["B", 0.2391, 0.1464, 0.7833], ["B", 0.9052, 0.4094, 0.9506], ["O", 0.9886, 0.4821, 0.9329], ["O", 0.6263, 0.6334, 0.4361], ["O", 0.6216, 0.6115, 0.9064], ["O", 0.1117, 0.1523, 0.4308], ["B", 0.9129, 0.5268, 0.5552], ["O", 0.079, 0.9931, 0.6083], ["B", 0.7733, 0.9347, 0.5084], ["O", 0.2777, 0.0428, 0.6087], ["B", 0.8097, 0.7081, 0.7896], ["B", 0.9352, 0.9142, 0.9532], ["O", 0.7309, 0.6249, 0.7763]]}, "structure_after_r2scan": {"lattice_angstrom": [[11.336, 0.0, 0.0], [0.0, 11.336, 0.0], [0.0, 0.0, 34.321]], "sites_fractional": [["Ga", 0.0246, 0.0096, 0.4069], ["Ga", 0.2351, 0.2546, 0.4139], ["Ga", 0.9961, 0.5127, 0.4076], ["Ga", 0.2247, 0.7288, 0.4026], ["Ga", 0.5142, 0.0269, 0.4087], ["Ga", 0.7414, 0.2301, 0.4198], ["Ga", 0.5278, 0.5219, 0.4173], ["Ga", 0.7334, 0.7253, 0.414], ["As", 0.1254, 0.382, 0.371], ["As", 0.3679, 0.1332, 0.3723], ["As", 0.1262, 0.8763, 0.3652], ["As", 0.382, 0.6216, 0.3722], ["As", 0.6307, 0.3709, 0.3766], ["As", 0.8715, 0.1215, 0.3739], ["As", 0.6247, 0.8753, 0.3742], ["As", 0.8625, 0.6235, 0.3675], ["Ga", 0.999, 0.2501, 0.3315], ["Ga", 0.2556, 0.0045, 0.3283], ["Ga", 0.992, 0.7456, 0.3288], ["Ga", 0.2543, 0.5022, 0.33], ["Ga", 0.5036, 0.2548, 0.3319], ["Ga", 0.7488, 0.9973, 0.331], ["Ga", 0.4992, 0.7531, 0.3311], ["Ga", 0.7452, 0.4919, 0.3299], ["As", 0.125, 0.125, 0.289], ["As", 0.375, 0.375, 0.289], ["As", 0.125, 0.625, 0.289], ["As", 0.375, 0.875, 0.289], ["As", 0.625, 0.125, 0.289], ["As", 0.875, 0.375, 0.289], ["As", 0.625, 0.625, 0.289], ["As", 0.875, 0.875, 0.289], ["Ga", 0.0, 0.0, 0.2477], ["Ga", 0.25, 0.25, 0.2477], ["Ga", 0.0, 0.5, 0.2477], ["Ga", 0.25, 0.75, 0.2477], ["Ga", 0.5, 0.0, 0.2477], ["Ga", 0.75, 0.25, 0.2477], ["Ga", 0.5, 0.5, 0.2477], ["Ga", 0.75, 0.75, 0.2477], ["As", 0.125, 0.375, 0.2064], ["As", 0.375, 0.125, 0.2064], ["As", 0.125, 0.875, 0.2064], ["As", 0.375, 0.625, 0.2064], ["As", 0.625, 0.375, 0.2064], ["As", 0.875, 0.125, 0.2064], ["As", 0.625, 0.875, 0.2064], ["As", 0.875, 0.625, 0.2064], ["Ga", 0.0, 0.25, 0.1652], ["Ga", 0.25, 0.0, 0.1652], ["Ga", 0.0, 0.75, 0.1652], ["Ga", 0.25, 0.5, 0.1652], ["Ga", 0.5, 0.25, 0.1652], ["Ga", 0.75, 0.0, 0.1652], ["Ga", 0.5, 0.75, 0.1652], ["Ga", 0.75, 0.5, 0.1652], ["As", 0.125, 0.125, 0.1239], ["As", 0.375, 0.375, 0.1239], ["As", 0.125, 0.625, 0.1239], ["As", 0.375, 0.875, 0.1239], ["As", 0.625, 0.125, 0.1239], ["As", 0.875, 0.375, 0.1239], ["As", 0.625, 0.625, 0.1239], ["As", 0.875, 0.875, 0.1239], ["Ga", 0.9973, 0.0007, 0.0834], ["Ga", 0.2496, 0.2531, 0.0813], ["Ga", 1.0, 0.4972, 0.0819], ["Ga", 0.2529, 0.7505, 0.0837], ["Ga", 0.5019, 0.9943, 0.0828], ["Ga", 0.7515, 0.2508, 0.0824], ["Ga", 0.4971, 0.4995, 0.0824], ["Ga", 0.7524, 0.7512, 0.0829], ["As", 0.1271, 0.3802, 0.0385], ["As", 0.3793, 0.1214, 0.041], ["As", 0.1279, 0.8771, 0.044], ["As", 0.3791, 0.6323, 0.0413], ["As", 0.6213, 0.3729, 0.041], ["As", 0.8742, 0.1232, 0.042], ["As", 0.6337, 0.8778, 0.0418], ["As", 0.8759, 0.6267, 0.0406], ["Ga", 0.01, 0.2349, 0.0018], ["Ga", 0.2432, 0.0093, 0.0017], ["Ga", 0.0255, 0.7345, 0.0036], ["Ga", 0.2351, 0.533, 0.0002], ["Ga", 0.5324, 0.2133, 0.0017], ["Ga", 0.7381, 0.0168, 0.9979], ["Ga", 0.521, 0.7457, 0.0015], ["Ga", 0.7317, 0.5161, 0.0026], ["O", 0.1204, 0.3437, 0.9093], ["O", 0.2948, 0.9679, 0.4887], ["O", 0.1842, 0.3062, 0.6839], ["B", 0.0542, 0.2615, 0.5187], ["O", 0.8239, 0.2536, 0.4646], ["O", 0.1383, 0.6453, 0.9769], ["O", 0.9863, 0.0104, 0.9423], ["O", 0.4564, 0.005, 0.6042], ["B", 0.7126, 0.276, 0.8567], ["B", 0.0836, 0.8987, 0.5819], ["O", 0.0867, 0.6444, 0.4216], ["O", 0.9208, 0.2926, 0.963], ["O", 0.8198, 0.9105, 0.9683], ["O", 0.3831, 0.5714, 0.8002], ["O", 0.1265, 0.1472, 0.8912], ["O", 0.0002, 0.58, 0.5503], ["O", 0.5571, 0.0517, 0.7013], ["B", 0.4446, 0.4708, 0.7931], ["O", 0.0899, 0.1603, 0.5001], ["B", 0.298, 0.3405, 0.7657], ["B", 0.9079, 0.3664, 0.859], ["B", 0.1401, 0.0531, 0.6257], ["B", 0.9076, 0.7983, 0.4773], ["O", 0.7813, 0.2791, 0.6115], ["O", 0.3745, 0.1974, 0.6111], ["B", 0.5126, 0.2225, 0.5161], ["O", 0.1197, 0.1251, 0.9815], ["B", 0.1931, 0.1062, 0.8607], ["O", 0.6765, 0.026, 0.8808], ["O", 0.4466, 0.8236, 0.9626], ["B", 0.2362, 0.0239, 0.7269], ["O", 0.2545, 0.7546, 0.527], ["B", 0.362, 0.078, 0.6106], ["O", 0.9848, 0.7074, 0.884], ["O", 0.6701, 0.9315, 0.6704], ["B", 0.2574, 0.3936, 0.6965], ["O", 0.7559, 0.7888, 0.7947], ["O", 0.2406, 0.9123, 0.7126], ["O", 0.6997, 0.9638, 0.4773], ["B", 0.5898, 0.9315, 0.702], ["B", 0.4049, 0.6888, 0.805], ["O", 0.4202, 0.6288, 0.5246], ["O", 0.3956, 0.7196, 0.7196], ["O", 0.193, 0.9583, 0.9526], ["O", 0.6541, 0.1449, 0.58], ["O", 0.8041, 0.5429, 0.5293], ["Ti", 0.1596, 0.8794, 0.4979], ["B", 0.0665, 0.2532, 0.8904], ["Ti", 0.1049, 0.7024, 0.9196], ["O", 0.4293, 0.2804, 0.9595], ["O", 0.7371, 0.984, 0.8155], ["B", 0.1841, 0.188, 0.6797], ["O", 0.443, 0.8246, 0.5023], ["B", 0.4931, 0.8712, 0.9298], ["O", 0.5618, 0.847, 0.7273], ["Ti", 0.1543, 0.592, 0.5374], ["O", 0.5024, 0.2865, 0.4839], ["O", 0.5279, 0.4565, 0.9494], ["O", 0.5707, 0.625, 0.5726], ["O", 0.1623, 0.6653, 0.8299], ["O", 0.3199, 0.4613, 0.9619], ["O", 0.9608, 0.2642, 0.872], ["B", 0.671, 0.0887, 0.5467], ["O", 0.6181, 0.6236, 0.977], ["O", 0.1966, 0.7341, 0.6516], ["O", 0.2111, 0.6133, 0.5949], ["Ti", 0.0135, 0.6173, 0.8419], ["O", 0.4053, 0.2872, 0.8916], ["O", 0.2191, 0.7627, 0.8889], ["B", 0.1647, 0.3672, 0.5688], ["O", 0.0984, 0.7828, 0.5915], ["O", 0.0969, 0.9271, 0.5433], ["O", 0.2143, 0.0382, 0.7661], ["O", 0.9199, 0.6651, 0.8028], ["B", 0.4592, 0.8913, 0.6182], ["O", 0.8563, 0.7815, 0.4429], ["B", 0.4982, 0.6837, 0.5989], ["B", 0.1693, 0.7109, 0.6138], ["O", 0.6309, 0.5961, 0.8401], ["B", 0.7192, 0.0625, 0.8451], ["B", 0.2452, 0.7238, 0.8515], ["O", 0.112, 0.1369, 0.6522], ["O", 0.0555, 0.9877, 0.4625], ["O", 0.4175, 0.8705, 0.6549], ["B", 0.9064, 0.3409, 0.4688], ["B", 0.099, 0.0331, 0.9544], ["Ti", 0.3076, 0.7979, 0.6836], ["B", 0.4208, 0.2764, 0.585], ["O", 0.2086, 0.4448, 0.5407], ["O", 0.9136, 0.4305, 0.443], ["O", 0.7514, 0.0023, 0.5424], ["B", 0.3715, 0.7369, 0.5182], ["O", 0.5051, 0.8055, 0.5954], ["B", 0.5765, 0.5527, 0.872], ["O", 0.4199, 0.9196, 0.9022], ["B", 0.6379, 0.051, 0.6704], ["O", 0.2532, 0.1187, 0.7029], ["O", 0.9736, 0.4608, 0.8491], ["O", 0.4519, 0.2299, 0.549], ["B", 0.5303, 0.5909, 0.5371], ["B", 0.3559, 0.018, 0.8994], ["O", 0.7004, 0.3798, 0.5564], ["B", 0.6116, 0.0494, 0.4734], ["B", 0.4081, 0.3389, 0.4637], ["B", 0.6425, 0.5497, 0.8029], ["O", 0.4297, 0.3917, 0.5938], ["O", 0.7489, 0.1765, 0.8384], ["O", 0.2861, 0.0334, 0.8676], ["O", 0.786, 0.3715, 0.8585], ["B", 0.5805, 0.564, 0.9435], ["O", 0.8865, 0.4353, 0.5826], ["O", 0.2099, 0.7717, 0.4546], ["O", 0.1978, 0.383, 0.6057], ["O", 0.4255, 0.6253, 0.6225], ["O", 0.3739, 0.1066, 0.9274], ["O", 0.6108, 0.8672, 0.9213], ["O", 0.0248, 0.7611, 0.4833], ["O", 0.8589, 0.8598, 0.508], ["B", 0.0789, 0.455, 0.9162], ["O", 0.2882, 0.4139, 0.7343], ["O", 0.601, 0.2781, 0.8716], ["O", 0.3037, 0.4709, 0.6701], ["O", 0.1449, 0.5886, 0.485], ["O", 0.3851, 0.3651, 0.7919], ["O", 0.3086, 0.2723, 0.4599], ["O", 0.2262, 0.2466, 0.7694], ["O", 0.7839, 0.4519, 0.9582], ["O", 0.3538, 0.7464, 0.8357], ["B", 0.0876, 0.1061, 0.466], ["B", 0.6622, 0.907, 0.8877], ["B", 0.7059, 0.1861, 0.6136], ["O", 0.701, 0.8279, 0.8604], ["B", 0.7016, 0.4804, 0.5337], ["O", 0.5644, 0.4699, 0.7883], ["O", 0.1431, 0.5498, 0.9046], ["B", 0.407, 0.9287, 0.4867], ["O", 0.0956, 0.2763, 0.5557], ["Ti", 0.3199, 0.491, 0.6189], ["B", 0.5038, 0.3446, 0.8772], ["O", 0.599, 0.5163, 0.516], ["O", 0.4901, 0.9975, 0.4658], ["O", 0.6294, 0.1149, 0.9776], ["O", 0.6761, 0.1419, 0.6489], ["O", 0.6246, 0.1202, 0.4381], ["O", 0.4209, 0.4442, 0.4465], ["O", 0.1656, 0.1408, 0.8242], ["B", 0.4214, 0.4081, 0.957], ["B", 0.4792, 0.7714, 0.7426], ["O", 0.6003, 0.1237, 0.5131], ["O", 0.9782, 0.3386, 0.5018], ["O", 0.4969, 0.4617, 0.8695], ["O", 0.4814, 0.7513, 0.7818], ["O", 0.9926, 0.8022, 0.9547], ["B", 0.1126, 0.6823, 0.4613], ["B", 0.4015, 0.2205, 0.9244], ["B", 0.7899, 0.3637, 0.5833], ["B", 0.7315, 0.8657, 0.8235], ["B", 0.2059, 0.1411, 0.7868], ["B", 0.8925, 0.4041, 0.9527], ["O", 0.9758, 0.4783, 0.9357], ["O", 0.623, 0.6343, 0.4358], ["O", 0.5994, 0.6064, 0.9073], ["O", 0.1095, 0.1518, 0.4292], ["B", 0.8988, 0.5191, 0.5536], ["O", 0.0561, 0.9845, 0.6086], ["B", 0.7699, 0.9395, 0.5084], ["O", 0.255, 0.0256, 0.6156], ["B", 0.8044, 0.6792, 0.7937], ["B", 0.9293, 0.9086, 0.9541], ["O", 0.7371, 0.5844, 0.7819]]}, "definitions": "The barrier for holes is the channel's valence edge less the insulator's, and that for electrons is the insulator's conduction edge less the channel's. By our own rule, the glass's valence edge passes over one filled level for every 20 anions, which in oxides usually puts it 0.2 to 0.7 eV under the highest, and with nitrogen can put it further. Its conduction edge passes over up to as many empty levels that are spread over fewer than ten atoms.", "run_times": ["r²SCAN and HSE06 on the channel's crystal in our DFT code (8 atoms): 46 s on 16 vCPUs (Intel Xeon).", "melt, quench and vibrations of the glass with PET-MAD, 6 runs (130 atoms): 2,050 to 2,421 s each on 4 vCPUs (Intel Xeon).", "r²SCAN relaxation of the glass in our DFT code, 6 runs (130 atoms): 234 to 874 s each on 16 vCPUs (AMD EPYC).", "levels of the glass in our DFT code, once with HSE06 and twice with dielectric-dependent PBE0, 6 runs (130 atoms): 256 to 439 s each on 16 vCPUs (AMD EPYC).", "melt and quench of the insulator on the channel with PET-MAD, 10 runs (258 atoms): 998 to 2,113 s each on 16 vCPUs (AMD EPYC, Intel Xeon).", "r²SCAN relaxation of the stack in our DFT code, 10 runs (258 atoms): 257 to 574 s each on 16 vCPUs (AMD EPYC, Intel Xeon)."]}